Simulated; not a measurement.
{"formula": "Rb3TlF6", "space_group": "I4/mmm", "property": "effective masses", "method": {"name": "r²SCAN without spin–orbit coupling or phonons, as the bare bands' conductivity masses, averaged over each edge's carriers at 300 K", "program": "The DFT code and BoltzTraP2 26.3.1", "known_error": "In our tests against HSE06 with spin–orbit coupling, r²SCAN's mean masses were 8% off for the electrons of 12 semiconductors and 13% off for the holes of nine, which were mostly too light."}, "notes": ["A carrier's mass is the harmonic mean over directions.", "The distance to the next band is the least at one k-point, among the states within 0.1 eV of the edge.", "Spin–orbit coupling on its heavy atoms can change the masses markedly.", "Values are capped at 50 mₑ. A heavier mass is only rough, and the interpolation's noise can make it far too light.", "Coordinates of k are in the reciprocal axes of the conventional cell.", "The remaining notes are on the crystal's structure and ground state.", "A real form can lie above another if it is made at high pressure or temperature. DFT can also misrank two forms, as r²SCAN puts rutile above anatase, and hcp Co above bcc.", "The gap of a halide in r²SCAN is typically 25 to 35% too narrow, by our tests."], "values": {"electron_mass_mₑ": 0.67, "electron_masses_by_direction_mₑ": {"in the ab plane": 0.64, "along c": 0.74}, "electron_density_of_states_mass_mₑ": 0.66, "effective_density_of_conduction_states_at_300_K_per_cm3": 1.3e+19, "conduction_bottom_at": "Γ", "distance_to_the_next_conduction_band_eV": 2.62, "hole_mass_mₑ": 1.5, "hole_masses_by_direction_mₑ": {"in the ab plane": 0.97, "along c": "over 50"}, "hole_density_of_states_mass_mₑ": 4.1, "effective_density_of_valence_states_at_300_K_per_cm3": 2.1e+20, "valence_top_at": "zone-boundary point k = (0.5, 0.5, 0)", "distance_to_the_next_valence_band_eV": 0.51}, "structure": {"cell": {"a": 6.819, "c": 9.742}, "sites": [["Rb", "2a", 0, 0, 0], ["Rb", "4d", 0, 0.5, 0.25], ["Tl", "2b", 0, 0, 0.5], ["F", "4e", 0, 0, 0.269], ["F", "8j", 0.1876, 0.5, 0]], "relaxed_in": "r²SCAN", "starting_structure": "a calculated one from the Materials Project"}, "ground_state": {"method": "r²SCAN", "program": "dft", "energy_above_hull_meV_per_atom": 103, "magnetic_order": "none"}, "notes_on_the_results": {"notes": ["Holes, whose edge lies at the zone-boundary point k = (0.5, 0.5, 0): 0.97 mₑ in the ab plane and 6500 along c, with a harmonic mean of 1.46. Their density-of-states mass, with all bands and valleys, is 4.12 mₑ. At the edge's own wavevector, the next band lies 0.85 eV lower. Among the states within 0.1 eV of the edge, that vertical distance falls to about 0.51 eV.", "The remaining notes are on the crystal's structure and ground state.", "The crystal lies 103 meV per atom above another structure of this formula, one built by analogy with a form of Rb₃TlCl₆, in space group P2_1/c."]}, "run_times": {"this_property": ["r²SCAN single point with band energies, 2 runs (10 atoms, 75 k-points): 5 s (bands at 1 k-point) and 9 s (bands at 30 k-points) on 4 vCPUs (AMD EPYC).", "r²SCAN single point with band energies, 4 runs (10 atoms, 75 k-points): from 8 s (bands at 141 k-points) to 14 s (bands at 320 k-points) on 16 vCPUs (AMD EPYC), summing to 44 s.", "BoltzTraP2, band interpolation and Boltzmann transport (10 atoms, 2 bands, 344 irreducible k-points): 3 s on 4 vCPUs (AMD EPYC).", "Together these used 13 vCPU-minutes."]}}